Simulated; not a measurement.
{"formula": "Ag7Sb9O25", "space_group": "R3m", "property": "orbital make-up of the electronic states", "method": {"name": "r²SCAN, with Löwdin's projections of the states", "program": "our DFT code", "known_error": "In our tests on 61 crystals, our DFT code and VASP agreed within 0.05 eV on a centre and 1 point on a share nine times in ten, but another choice of orbitals often changes a share by 10 to 60% of itself, and typically moves a centre by 0.1 eV, or by 0.3 for an early metal's d and 0.7 for a metal's p."}, "notes": ["Our DFT code projects the states on free atoms' orbitals, made orthogonal by Löwdin's method, and our own script averages over energy, so counts and shares are approximate.", "A shell's centre is the mean energy of the middle 80% of its filled states, over all its element's atoms, and its marks are the means around their 10% and 90% points. Its count includes its share of the bonds, so a formally empty shell has one too.", "What a shell has below the lowest energy that is counted, as in the 2s bands of N, O and F, is left out, so its count can be short.", "Energies are from the valence-band top, and states are counted down to −12 eV, or −17 for Sb 5s. A shell may have gaps between its marks, so its centre is a mean and needn't be a level. Weight in a distant band can pull a mark far out, and the centre too.", "The shares of the highest filled and the lowest empty state are means over any states that are degenerate with them. Those within 0.3 eV can differ, since a flatter band nearby can outweigh that state.", "The rest of the states lies in shells that aren't named, such as most elements' outer s, or in no orbital, as between the atoms. Most metals' empty p shells aren't projected on, so their neighbours' counts and shares take in part of that weight.", "These states are calculated without spin–orbit coupling, which would split Sb 5p.", "The remaining notes are on the crystal's structure and ground state.", "r²SCAN puts Cu's and Ag's filled d levels too high, so such a compound's gap is typically 0.8 to 1.5 eV too narrow, and can close."], "structure": {"cell": {"a": 7.243, "c": 35.716}, "sites": [["Ag", "3a", 0, 0, 0], ["Ag", "9b", 0.1394, 0.8606, 0.5798], ["Ag", "9b", 0.1946, 0.8054, 0.0843], ["Sb", "3a", 0, 0, 0.2481], ["Sb", "3a", 0, 0, 0.5119], ["Sb", "3a", 0, 0, 0.7493], ["Sb", "9b", 0.1667, 0.8333, 0.332], ["Sb", "9b", 0.1697, 0.8303, 0.8313], ["O", "3a", 0, 0, 0.1539], ["O", "9b", 0.132, 0.868, 0.278], ["O", "9b", 0.1329, 0.8671, 0.6528], ["O", "9b", 0.1364, 0.8636, 0.7779], ["O", "9b", 0.1897, 0.8103, 0.1525], ["O", "9b", 0.2006, 0.7994, 0.0115], ["O", "9b", 0.2013, 0.7987, 0.3862], ["O", "9b", 0.2022, 0.7978, 0.8849], ["O", "9b", 0.2085, 0.7915, 0.5128]], "relaxed_in": "r²SCAN", "starting_structure": "a calculated one from the Alexandria database"}, "values": {"filled_shells": {"Ag 4d": {"electrons_per_atom": 9.9, "centre_eV": -1.79, "lower_mark_eV": -3.2, "upper_mark_eV": -0.5}, "Sb 5s": {"electrons_per_atom": 0.8, "centre_eV": -8.86, "lower_mark_eV": -10.2, "upper_mark_eV": -4.5}, "Sb 5p": {"electrons_per_atom": 1.1, "centre_eV": -5.4, "lower_mark_eV": -7.7, "upper_mark_eV": -2.5}, "O 2p": {"electrons_per_atom": 5.1, "centre_eV": -3.34, "lower_mark_eV": -6.9, "upper_mark_eV": -0.9}}, "shares_within_0.3_eV_of_the_valence_band_top_percent": {"Ag 4d": 45, "O 2p": 45, "Sb 5s": 4, "Sb 5p": 3, "the rest": 3}, "shares_within_0.3_eV_of_the_conduction_band_bottom_percent": {"Sb 5s": 29, "O 2p": 19, "Sb 5p": 9, "Ag 4d": 4, "the rest": 38}, "shares_of_the_highest_filled_state_percent": {"O 2p": 44, "Ag 4d": 35, "Sb 5s": 10, "Sb 5p": 8, "the rest": 4}, "shares_of_the_lowest_empty_state_percent": {"Sb 5s": 31, "O 2p": 17, "Sb 5p": 10, "Ag 4d": 5, "the rest": 37}}, "ground_state": {"method": "r²SCAN", "program": "our DFT code", "energy_above_hull_meV_per_atom": 46, "magnetic_order": "none"}, "run_times": {"this_property": ["Our DFT code, r²SCAN single point with density of states (41 atoms, 4×4×4 k-mesh, 9×9×9 k-mesh for the density of states): 6.9 min on 16 vCPUs (Intel Xeon)."]}}